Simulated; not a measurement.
{"formula": "BiMg2InO6", "space_group": "R3", "property": "band gap", "method": {"name": "HSE06, without phonons or spin–orbit coupling, but for the values that name the coupling", "program": "dft", "known_error": "In our tests on 31 oxides and halides of Zn, Cd, Ga, In, Ge, Sn or Sb, HSE06's gap was nearly always narrower than the measured one, by 0.55 eV on average."}, "notes": ["HSE06's band edges were sought on its k-mesh, at points where the ground state's bands lie at or near their edges, and where its own levels pointed to a narrower gap. So a place that symmetry doesn't fix is usually taken from those bands, and is only rough.", "The change that spin–orbit coupling makes to the gap is from HSE06 made self-consistent with it.", "Coordinates of k are in the reciprocal axes of the conventional cell."], "values": {"band_gap_eV": 2.6, "gap_type": "indirect", "valence_top_at": "near k = (0.21, 0.14, 0.17)", "conduction_bottom_at": "Γ", "least_direct_gap_eV": 2.66, "least_direct_gap_at": "Γ", "band_gap_with_spin_orbit_eV": 2.62, "least_direct_gap_with_spin_orbit_eV": 2.68}, "structure": {"cell": {"a": 5.339, "c": 14.292}, "sites": [["Bi", "3a", 0, 0, 0], ["Mg", "3a", 0, 0, 0.2075], ["Mg", "3a", 0, 0, 0.7063], ["In", "3a", 0, 0, 0.4935], ["O", "9b", 0.0332, 0.3615, 0.2709], ["O", "9b", 0.0457, 0.6826, 0.7693]], "relaxed_in": "r²SCAN", "starting_structure": "a calculated one from the Alexandria database"}, "ground_state": {"method": "r²SCAN", "program": "dft", "energy_above_hull_meV_per_atom": 0, "band_gap_eV": 1.74, "band_gap_with_spin_orbit_eV": 1.76, "magnetic_order": "none"}, "run_times": {"this_property": ["HSE06 single point with band energies, 2 runs (10 atoms): 10 s (3×3×3 k-mesh, bands at 1 k-point) and 27 s (98 k-points, bands at 5 k-points) on 16 vCPUs (AMD EPYC).", "HSE06+SOC single point with band energies (10 atoms, 3×3×3 k-mesh, bands at 1 k-point): 58 s on 16 vCPUs (AMD EPYC).", "Together these used 25 vCPU-minutes."]}}